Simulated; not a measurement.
{"formula": "Fe14GaGe", "space_group": "Cmmm", "property": "orbital make-up of the electronic states", "method": {"name": "r²SCAN, with Löwdin's projections of the states", "program": "our DFT code", "known_error": "In our tests on 61 crystals, our DFT code and VASP agreed within 0.05 eV on a centre and 1 point on a share nine times in ten, but another choice of orbitals often changes a share by 10 to 60% of itself, and typically moves a centre by 0.1 eV, or by 0.3 for an early metal's d and 0.7 for a metal's p."}, "notes": ["Our DFT code projects the states on free atoms' orbitals, made orthogonal by Löwdin's method, and our own script averages over energy, so counts and shares are approximate.", "A shell's centre is the mean energy of the middle 80% of its filled states, over all its element's atoms, and its marks are the means around their 10% and 90% points. Its count includes its share of the bonds, so a formally empty shell has one too.", "Energies are from the Fermi level, and states are counted down to −12 eV, or −17 for Ga 4s, Ga 4p, Ge 4s and Ge 4p. A shell may have gaps between its marks, so its centre is a mean and needn't be a level. Weight in a distant band can pull a mark far out, and the centre too.", "Densities of states are of both spins, and are converged to about 5%, except beside narrow peaks and in dips. Those at the Fermi level are averaged over about 0.1 eV, so beside a steep edge they take in its tail.", "The rest of the states lies in shells that aren't named, such as most elements' outer s, or in no orbital, as between the atoms. Most metals' empty p shells aren't projected on, so their neighbours' counts and shares take in part of that weight.", "The remaining notes are on the crystal's structure and ground state.", "r²SCAN puts the magnetic metals Cr, Fe and Co too low in energy beside many of their compounds, so one that has been made can seem unstable, most of all where that element is among its competing phases.", "r²SCAN can give a metal moments that are too large, or that the real one lacks, and can choose the wrong order."], "structure": {"cell": {"a": 5.994, "b": 8.007, "c": 7.979}, "sites": [["Fe", "2a", 0, 0, 0], ["Fe", "2b", 0.5, 0, 0], ["Fe", "4e", 0.25, 0.25, 0], ["Fe", "4f", 0.25, 0.25, 0.5], ["Fe", "8n", 0, 0.2503, 0.2537], ["Fe", "8o", 0.2498, 0, 0.2452], ["Ga", "2c", 0.5, 0, 0.5], ["Ge", "2d", 0, 0, 0.5]], "relaxed_in": "r²SCAN", "starting_structure": "a calculated one from the Alexandria database"}, "values": {"filled_shells": {"Fe 3d": {"electrons_per_atom": 6.8, "centre_eV": -2.49, "lower_mark_eV": -4.6, "upper_mark_eV": -0.8}, "Ga 4s": {"electrons_per_atom": 1.3, "centre_eV": -7.66, "lower_mark_eV": -10.1, "upper_mark_eV": -2.9}, "Ga 4p": {"electrons_per_atom": 2.8, "centre_eV": -4.08, "lower_mark_eV": -7.7, "upper_mark_eV": -1.1}, "Ge 4s": {"electrons_per_atom": 1.5, "centre_eV": -9.86, "lower_mark_eV": -11.5, "upper_mark_eV": -3.8}, "Ge 4p": {"electrons_per_atom": 3.3, "centre_eV": -4.58, "lower_mark_eV": -7.4, "upper_mark_eV": -1.4}}, "states_at_the_fermi_level_per_eV_per_atom": 0.53, "mean_states_per_eV_per_atom_in_ranges_from_the_fermi_level": {"−1.5 to 0 eV": 1.15, "−0.3 to 0 eV": 0.61, "0 to 0.3 eV": 0.57, "0 to 1.5 eV": 0.52}, "shares_at_the_fermi_level_percent": {"Fe 3d": 80, "Ge 4p": 3, "Ga 4p": 3, "Ge 4s": 1, "Ga 4s": 1, "the rest": 14}, "states_at_the_fermi_level_per_eV_per_atom_of_its_element": {"Fe 3d": 0.48, "Ga 4s": 0.051, "Ga 4p": 0.23, "Ge 4s": 0.059, "Ge 4p": 0.23}}, "ground_state": {"method": "r²SCAN", "program": "our DFT code", "energy_above_hull_meV_per_atom": 28, "magnetic_order": "ferromagnetic"}, "notes_on_the_results": {"notes": ["Within 1.5 eV of the Fermi level the density of states, per eV and atom and averaged over about 0.1 eV, is highest (1.72) at −1.45 eV. Within 1.5 eV of the Fermi level it is lowest (0.41) at +0.45 eV."]}, "run_times": {"this_property": ["Our DFT code, r²SCAN single point with density of states (16 atoms, 320 k-points, 1,764-point k-mesh for the density of states, spin-polarised): 2.0 min on 16 vCPUs (AMD EPYC)."]}}